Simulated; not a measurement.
{"formula": "LaCuPO", "space_group": "P4/nmm", "property": "electric field gradients and quadrupole couplings", "method": {"name": "r²SCAN", "program": "dft", "known_error": "In our tests on 74 crystals, 83 quadrupole couplings of various elements lay typically 10% from the measured ones, and within 25% four times in five, though small ones can be far off."}, "notes": ["The gradients are for atoms at rest. Vzz is the tensor's principal value of largest size. A coupling is the size of eQVzz/h, for the isotope's tabulated quadrupole moment Q (Stone, IAEA, INDC(NDS)-0833, 2021).", "The remaining notes are on the crystal's structure and ground state.", "r²SCAN binds monovalent Cu in oxides too weakly against divalent Cu and the metal, by about 0.1 eV for each Cu atom in our test against measurement. So it makes Cu₂O unstable against CuO and Cu, though the real one is stable."], "caution": "Some of these results are doubtful; see the notes after them.", "values": {"sites": {"La": {"Vzz_1e21_V_per_m2": 5.94, "asymmetry": 0.0, "isotope": "139La", "quadrupole_coupling_size_MHz": 29.6, "highest_NQR_line_MHz": 6.34}, "Cu": {"Vzz_1e21_V_per_m2": 0.3, "asymmetry": 0.0, "Vzz_axis": "along c", "isotope": "63Cu", "quadrupole_coupling_size_MHz": 1.6, "highest_NQR_line_MHz": 0.798}, "P": {"Vzz_1e21_V_per_m2": 0.33, "asymmetry": 0.0}, "O": {"Vzz_1e21_V_per_m2": 1.03, "asymmetry": 0.0, "isotope": "17O", "quadrupole_coupling_size_MHz": 0.638, "highest_NQR_line_MHz": 0.192}}}, "structure": {"origin_choice": 2, "cell": {"a": 4.033, "c": 8.398}, "sites": [["La", "2c", 0.25, 0.25, 0.3519], ["Cu", "2a", 0.75, 0.25, 0], ["P", "2c", 0.25, 0.25, 0.8586], ["O", "2b", 0.75, 0.25, 0.5]], "relaxed_in": "r²SCAN", "starting_structure": "a calculated one from the Alexandria database"}, "ground_state": {"method": "r²SCAN", "program": "dft", "energy_above_hull_meV_per_atom": 30, "magnetic_order": "none"}, "notes_on_the_results": {"notes": ["At Cu, a coarser mesh of k-points changes the gradient by 7%.", "By Löwdin's projections, Cu's d orbitals hold 9.65 electrons, and dxy + dx²−y² − (dxz + dyz)/2 − dz² is −0.04, with z along the axis of Vzz. These counts move charge from anions to cations, so they compare only between sites with like neighbours, and to about 0.03 electron. A positive imbalance makes Vzz more positive, but uneven p orbitals, which aren't counted, often outweigh it.", "At La, P and O, a coarser mesh of k-points may change the gradient by up to a quarter, or by 0.04 × 10²¹ V/m² where it is small."]}, "run_times": {"this_property": ["r²SCAN single point with electric field gradients (8 atoms, 2,800 k-points): 14 s on 16 vCPUs (AMD EPYC).", "r²SCAN single point with electric field gradients (8 atoms, 1,280 k-points): 28 s on 4 vCPUs (AMD EPYC).", "r²SCAN single point (8 atoms, 648 k-points): 18 s on 4 vCPUs (AMD EPYC).", "Together these used 6.8 vCPU-minutes."]}}